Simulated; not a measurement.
{"series": "Core levels after adsorption of compounds of B on hydroxylated monoclinic HfO₂(-111), with 2.3 terminal OH and 2.3 bridging OH per nm²", "what_changes": "the ligands", "about": "These values are gathered from the members' own records, and the series may have further members that aren't given here. A pair of members is compared in the methods that have both. The methods disagree on it if two put it in opposite orders, each by more than any stated margin, and it's otherwise too close to tell if one is within that margin. Signs are counted likewise. A percentage is null where the mean size is within the margin. Agreement between methods doesn't show that they're right.", "quantities": [{"quantity": "B 1s binding energy from the clean face's vacuum level, in eV", "methods_and_checks": ["Plane-wave PAW DFT in VASP 6.6.1, as the difference of total energies with and without a core hole, corrected on a surface for the hole's periodic images. Each functional takes the same structure, which r²SCAN+rVV10 in our DFT code relaxed, mostly from a learned potential's proposal. Each element's binding energies are tied to one measured line, so the functionals' agreement on their size shows little, and it's their changes between members that test them. The runs have a frozen core, and on our test molecules r²SCAN's 2p shifts of Al, Si, P and S were on average 6 to 7% larger than all-electron PySCF's, by up to 0.6 eV, and some metals' were off by as large a share or more. A small shift whose initial- and final-state parts nearly cancel can be off by a larger one. A member with unlike atoms of an element gives the sort that its note names. Unless the quantity names an element, that atom can be of another element from one member to the next, as the one that binds comes first. Outside metals each face has its own zero, its vacuum level, so a change of binding energy between faces includes that of their potentials, and spectra wouldn't show it as it stands. Members can differ in their site and coverage, and their own records have the known errors."], "members": [{"member": "BH3", "note": "1s of B in BH3, bonded to 3 H, and to O of the surface; its sort is unchecked against measurements", "r²SCAN": 194.63, "HSE06": 194.5, "PBEsol": 194.77}, {"member": "BF3", "note": "1s of B in BF3, bonded to 3 F, and to O of the surface; its sort is unchecked against measurements", "r²SCAN": 199.53, "HSE06": 199.44, "PBEsol": 199.4}, {"member": "BCl3", "note": "1s of B in BCl3, bonded to 3 Cl, and to O of the surface; its sort is unchecked against measurements", "r²SCAN": 197.87, "HSE06": 197.84, "PBEsol": 197.86}, {"member": "BMe3", "note": "1s of B in BMe3, bonded to 3 C, and to O of the surface; its sort is unchecked against measurements", "r²SCAN": 193.54, "HSE06": 193.4, "PBEsol": 193.76}], "agreement": {"margin": 0.1, "all methods": {"on_each_member's_sign": {"agree": 4, "disagree": 0}, "on_each_pair's_order": {"agree": 6, "disagree": 0}}, "HSE06 against r²SCAN": {"on_each_member's_sign": {"agree": 4, "disagree": 0}, "on_each_pair's_order": {"agree": 6, "disagree": 0}, "mean_difference": -0.0975, "mean_absolute_difference_as_percent_of_the_mean_size": 0.0, "mean_absolute_difference_in_changes_between_members_as_percent_of_their_mean_size": 1.7}, "PBEsol against r²SCAN": {"on_each_member's_sign": {"agree": 4, "disagree": 0}, "on_each_pair's_order": {"agree": 6, "disagree": 0}, "mean_difference": 0.055, "mean_absolute_difference_as_percent_of_the_mean_size": 0.1, "mean_absolute_difference_in_changes_between_members_as_percent_of_their_mean_size": 5.7}}}, {"quantity": "shift of the named atom's line from the free molecule's, in eV", "methods_and_checks": ["Plane-wave PAW DFT in VASP 6.6.1, as the difference of total energies with and without a core hole, corrected on a surface for the hole's periodic images. Each functional takes the same structure, which r²SCAN+rVV10 in our DFT code relaxed, mostly from a learned potential's proposal. Each element's binding energies are tied to one measured line, so the functionals' agreement on their size shows little, and it's their changes between members that test them. The runs have a frozen core, and on our test molecules r²SCAN's 2p shifts of Al, Si, P and S were on average 6 to 7% larger than all-electron PySCF's, by up to 0.6 eV, and some metals' were off by as large a share or more. A small shift whose initial- and final-state parts nearly cancel can be off by a larger one. A member with unlike atoms of an element gives the sort that its note names. Unless the quantity names an element, that atom can be of another element from one member to the next, as the one that binds comes first. Outside metals each face has its own zero, its vacuum level, so a change of binding energy between faces includes that of their potentials, and spectra wouldn't show it as it stands. Members can differ in their site and coverage, and their own records have the known errors."], "members": [{"member": "BH3", "note": "1s of B in BH3, bonded to 3 H, and to O of the surface; counted from free BH3's B bonded to 3 H; its sort is unchecked against measurements", "r²SCAN": -3.21, "HSE06": -3.18, "PBEsol": -3.42}, {"member": "BF3", "note": "1s of B in BF3, bonded to 3 F, and to O of the surface; counted from free BF3's B bonded to 3 F; its sort is unchecked against measurements", "r²SCAN": -3.38, "HSE06": -3.42, "PBEsol": -3.35}, {"member": "BCl3", "note": "1s of B in BCl3, bonded to 3 Cl, and to O of the surface; counted from free BCl3's B bonded to 3 Cl; its sort is unchecked against measurements", "r²SCAN": -2.11, "HSE06": -2.14, "PBEsol": -2.12}, {"member": "BMe3", "note": "1s of B in BMe3, bonded to 3 C, and to O of the surface; counted from free BMe3's B bonded to 3 C; its sort is unchecked against measurements", "r²SCAN": -2.37, "HSE06": -2.44, "PBEsol": -2.4}], "agreement": {"margin": 0.1, "all methods": {"on_each_member's_sign": {"agree": 4, "disagree": 0}, "on_each_pair's_order": {"agree": 5, "disagree": 0, "too_close_to_tell": 1}}, "HSE06 against r²SCAN": {"on_each_member's_sign": {"agree": 4, "disagree": 0}, "on_each_pair's_order": {"agree": 6, "disagree": 0}, "mean_difference": -0.0275, "mean_absolute_difference_as_percent_of_the_mean_size": 1.5, "mean_absolute_difference_in_changes_between_members_as_percent_of_their_mean_size": 6.7}, "PBEsol against r²SCAN": {"on_each_member's_sign": {"agree": 4, "disagree": 0}, "on_each_pair's_order": {"agree": 5, "disagree": 0, "too_close_to_tell": 1}, "mean_difference": -0.055, "mean_absolute_difference_as_percent_of_the_mean_size": 2.5, "mean_absolute_difference_in_changes_between_members_as_percent_of_their_mean_size": 15.9}}}, {"quantity": "shift from the substrate's own line, of a surface atom that the species has changed, in eV", "methods_and_checks": ["Plane-wave PAW DFT in VASP 6.6.1, as the difference of total energies with and without a core hole, corrected on a surface for the hole's periodic images. Each functional takes the same structure, which r²SCAN+rVV10 in our DFT code relaxed, mostly from a learned potential's proposal. Each element's binding energies are tied to one measured line, so the functionals' agreement on their size shows little, and it's their changes between members that test them. The runs have a frozen core, and on our test molecules r²SCAN's 2p shifts of Al, Si, P and S were on average 6 to 7% larger than all-electron PySCF's, by up to 0.6 eV, and some metals' were off by as large a share or more. A small shift whose initial- and final-state parts nearly cancel can be off by a larger one. A member with unlike atoms of an element gives the sort that its note names. Unless the quantity names an element, that atom can be of another element from one member to the next, as the one that binds comes first. Outside metals each face has its own zero, its vacuum level, so a change of binding energy between faces includes that of their potentials, and spectra wouldn't show it as it stands. Members can differ in their site and coverage, and their own records have the known errors."], "members": [{"member": "BH3", "note": "1s of surface O bonded to 3 Hf, and to B of the species; its sort is unchecked against measurements", "r²SCAN": 1.32, "HSE06": 1.34, "PBEsol": 1.29}, {"member": "BF3", "note": "4f7/2 of surface Hf bonded to 6 O, and to F of the species; its sort is unchecked against measurements", "r²SCAN": 0.41, "HSE06": 0.46, "PBEsol": 0.38}, {"member": "BCl3", "note": "4f7/2 of surface Hf bonded to 6 O, and to Cl of the species; its sort is unchecked against measurements", "r²SCAN": 0.07, "HSE06": 0.09, "PBEsol": 0.07}, {"member": "BMe3", "note": "4f7/2 of surface Hf bonded to 6 O and H, and to C of the species; its sort is unchecked against measurements", "r²SCAN": 0.18, "HSE06": 0.2, "PBEsol": 0.16}], "agreement": {"margin": 0.1, "all methods": {"on_each_member's_sign": {"agree": 3, "disagree": 0, "too_close_to_tell": 1}, "on_each_pair's_order": {"agree": 5, "disagree": 0, "too_close_to_tell": 1}}, "HSE06 against r²SCAN": {"on_each_member's_sign": {"agree": 3, "disagree": 0, "too_close_to_tell": 1}, "on_each_pair's_order": {"agree": 6, "disagree": 0}, "mean_difference": 0.0275, "mean_absolute_difference_as_percent_of_the_mean_size": 5.6, "mean_absolute_difference_in_changes_between_members_as_percent_of_their_mean_size": 2.3}, "PBEsol against r²SCAN": {"on_each_member's_sign": {"agree": 3, "disagree": 0, "too_close_to_tell": 1}, "on_each_pair's_order": {"agree": 5, "disagree": 0, "too_close_to_tell": 1}, "mean_difference": -0.02, "mean_absolute_difference_as_percent_of_the_mean_size": 4.0, "mean_absolute_difference_in_changes_between_members_as_percent_of_their_mean_size": 2.5}}}]}